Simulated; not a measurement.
{"formula": "NiCr3(PO4)4", "space_group": "Pm", "property": "refractive index and optical absorption", "method": {"name": "r²SCAN+U by independent particles, moved to HSE06's gap, without excitons, local fields, phonons or spin–orbit coupling", "program": "dft", "known_error": "We have no test on magnets, and in our tests on 54 other crystals with direct gaps over 1.2 eV, it missed the refractive index measured below the gap by 3% on average."}, "notes": ["HSE06 can hold up moments and open a false gap in a compound that is really a metal, as many with one d electron or a mixed valence are.", "The onsets share the error of HSE06's gap. In our tests on 44 magnetic insulators of 3d metals, HSE06 missed the measured gap, mostly an edge of absorption, by 0.7 eV on average, and was usually too wide.", "The remaining notes are on the crystal's structure and ground state.", "In our tests on oxides, the gap in r²SCAN with a U missed measured ones by 0.5 eV on average, and was about as often too wide as too narrow.", "r²SCAN+U can choose the wrong magnetic order, or give one to a crystal that really has none."], "caution": "Some of these results are doubtful; see the notes after them.", "structure": {"cell": {"a": 4.692, "b": 5.639, "c": 9.756, "beta": 90.37}, "sites": [["Ni", "1a", 0.0305, 0, -0.0021], ["Cr", "1a", 0.4252, 0, 0.5012], ["Cr", "1b", 0.528, 0.5, 0.0453], ["Cr", "1b", 0.9223, 0.5, 0.5406], ["P", "1a", 0.5611, 0, 0.1843], ["P", "1a", 0.8638, 0, 0.6826], ["P", "1b", 0.0955, 0.5, 0.8627], ["P", "1b", 0.3586, 0.5, 0.359], ["O", "1a", 0.1809, 0, 0.6566], ["O", "1a", 0.2443, 0, 0.1679], ["O", "1a", 0.6506, 0, 0.3333], ["O", "1a", 0.7979, 0, 0.8318], ["O", "1b", 0.1462, 0.5, 0.7102], ["O", "1b", 0.2884, 0.5, 0.2074], ["O", "1b", 0.6769, 0.5, 0.3815], ["O", "1b", 0.7797, 0.5, 0.8922], ["O", "2c", 0.2574, 0.2942, 0.9389], ["O", "2c", 0.2071, 0.2897, 0.4364], ["O", "2c", 0.7047, 0.2154, 0.1058], ["O", "2c", 0.709, 0.2103, 0.6034]], "relaxed_in": "r²SCAN+U (U = 2.4 eV on Ni and 1 eV on Cr)", "starting_structure": "a calculated one from the Materials Project"}, "values": {"refractive_index_at_long_wavelengths": 2.17, "electronic_permittivity": 4.69, "refractive_index_at_589_nm": 1.68, "refractive_index_at_589_nm_by_polarisation": {"along c": 1.53, "along b": 1.61, "along a": 1.91}, "birefringence_at_long_wavelengths": 0.3, "birefringence_at_589_nm": 0.385, "abbe_number": null, "onset_of_direct_absorption_at_1_per_μm_eV": 1.41, "onset_above_band_gap_eV": 0.07, "onset_of_direct_absorption_at_10_per_μm_eV": 1.46, "direct_absorption_at_589_nm_per_μm": 8.4, "efficiency_of_an_ideal_solar_cell_0.5_μm_thick_by_direct_absorption_percent": 30.8}, "ground_state": {"method": "r²SCAN+U", "program": "dft", "energy_above_hull_meV_per_atom": 46, "magnetic_order": "antiferromagnetic"}, "notes_on_the_results": {"notes": ["Every transition is moved up by 1.10 eV, which makes the least direct gap 1.41 eV, as in HSE06. The band gap in HSE06 is 1.34 eV, and without phonons nothing is absorbed between the two.", "The transition across r²SCAN+U's least direct gap is weak: its Kane energy 2|p|²/m is 0.02 eV, as a mean over polarisations. No transition at that point up to 3.0 eV higher has a mean Kane energy of 1 eV. But absorption is strong just above that gap, so the transition across the least direct gap doesn't describe the edge.", "The polarisations' onsets lie close together: their spread, from where one reaches 1 per μm to where all do, is 0.07 eV.", "Up to 8 eV, the mean ε₂, smoothed by 0.1 eV, has peaks of 6.4 at 1.6 eV and 2.9 at 7.5 eV.", "Light of 589 nm lies above the direct gap, so the index there is the real part of a complex one, which we haven't tested and which can change fast with the wavelength. The mean index rises by 0.0520 from 656 to 486 nm, for an Abbe number of 13.1, which doesn't count, since the crystal absorbs at or near those wavelengths.", "Sunlight (AM1.5G) offers 35.1 mA/cm² above the band gap of 1.34 eV, of which a film 500 nm thick on a mirror, with no reflection at its front, absorbs 32.2 by direct transitions. With only the radiative loss of a perfect absorber with that gap, a film's efficiency would be 30.8%. That is as uncertain as the absorption near the edge.", "The shift exceeds the gap that it corrects, so the strength of the absorption near the edge is uncertain. Where that absorption is strong, the index is uncertain too, even at long wavelengths. In a magnet one shift for all transitions is crude, and those within an ion's own shell, which colour many such crystals, are missing."]}, "run_times": {"this_property": ["HSE06 single point with band energies (48 atoms, 18 k-points, bands at 9 k-points, spin-polarised): 2.2 min on 32 vCPUs (AMD EPYC).", "r²SCAN+U single point with independent-particle optics (48 atoms, 80 k-points, 338 bands, k·p interpolation between the k-points, spin-polarised): 4.2 min on 16 vCPUs (AMD EPYC).", "r²SCAN+U single point with independent-particle optics (48 atoms, 80 k-points, 1 k-point for the optics, 94 empty bands, spin-polarised): 4.7 min on 16 vCPUs (AMD EPYC).", "Together these used 3.5 vCPU-hours."]}}